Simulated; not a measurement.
{"formula": "V3W6Cr2", "space_group": "C2/m", "property": "Bader charges", "method": {"name": "r²SCAN, with Bader's analysis of the density", "program": "our DFT code", "known_error": "In our tests on over 100 crystals, our DFT code's and VASP's mean charges of an element differed by 0.01 e in the median, and by about 0.3 e at most, in perchlorates, where our DFT code's match a calculation with all the electrons."}, "notes": ["Sites are numbered by element in the order of the structure's list, and are given only where an element's atoms differ by 0.05 e or more.", "A Bader charge is not an oxidation state: in a salt it's usually smaller, and in an alloy it also counts how the atoms share the space.", "Our own script averages the atoms' charges, and gives any maximum of the density on a bond between two like atoms of a non-metal or metalloid to those atoms.", "Electrons between the atoms, as in an electride, count as an atom's unless the density has a maximum there.", "The values leave out spin–orbit coupling.", "The remaining notes are on the crystal's structure and ground state.", "r²SCAN puts the magnetic metals Cr, Fe and Co too low in energy beside many of their compounds, so one that has been made can seem unstable, most of all where that element is among its competing phases.", "r²SCAN can give a metal moments that are too large, or that the real one lacks, and can choose the wrong order."], "values": {"mean_charges_e": {"V": 0.73, "W": -0.4, "Cr": 0.12}, "charges_of_unlike_sites_e": {"V1": 0.59, "V2": 0.8, "W1": -0.48, "W2": -0.39, "W3": -0.34}, "mean_basin_volumes_Å3": {"V": 10.7, "W": 17.3, "Cr": 12.7}}, "structure": {"cell": {"a": 27.844, "b": 4.336, "c": 2.674, "beta": 94.03}, "sites": [["V", "2a", 0, 0, 0], ["V", "4i", 0.1802, 0, 0.4564], ["W", "4i", 0.0885, 0, 0.7279], ["W", "4i", 0.2732, 0, 0.1819], ["W", "4i", 0.3652, 0, 0.9063], ["Cr", "4i", 0.4577, 0, 0.6371]], "relaxed_in": "r²SCAN", "starting_structure": "a calculated one from the Alexandria database"}, "ground_state": {"method": "r²SCAN", "program": "our DFT code", "energy_above_hull_meV_per_atom": 74, "magnetic_order": "antiferromagnetic"}, "run_times": {"this_property": ["Our DFT code, r²SCAN single point with Bader charges (22 atoms, 324 k-points, spin-polarised): 2.6 min on 16 vCPUs (Intel Xeon)."]}}